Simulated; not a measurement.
{"formula": "MgInGaSe4", "space_group": "I-4", "property": "lattice thermal conductivity", "of": {"temperature_K": 300}, "method": {"name": "the phonons' Boltzmann equation with three-phonon, four-phonon and isotope scattering, and wave-like tunnelling between branches, on forces from r²SCAN+rVV10", "program": "The DFT code, phono3py 4.13 and FourPhonon 1.3, with our own scripts for the force constants", "known_error": "In our test of r²SCAN near 300 K on 44 crystals that are bonded in three dimensions, it lay typically 13% above single crystals' measured values and 50% above polycrystals', and one in ten was off by a factor of 2."}, "notes": ["In and Ga are ordered here on sites with like surroundings, over which a real sample may mix them at random. The conductivity is the ordered model's. Scattering by disorder is left out, so the disordered alloy's may be several times lower, above all where it mixes unlike masses.", "The conductivity is a mean over directions, for the perfect lattice as it is at 0 K, whether or not that survives to this temperature.", "The force constants were fitted to the forces in 206 randomly displaced supercells, with Born charges found by perturbation theory with r²SCAN.", "The strongest bonds set the cubic forces' share, which says little of a loosely held atom.", "The carriers' medians are weighted by the heat that each mode carries, and that of the free path needn't be the product of the other two. These medians follow whichever modes still carry the heat, so more scattering can raise them.", "Branches are counted from the lowest at each wavevector.", "The phonons' mesh has 1,694 wavevectors, and a listed mode's share of the heat is that of all its equivalent wavevectors together. The modes nearest Γ also stand for the longer waves that the mesh misses, so their shares, and those of the lowest frequencies, depend on the mesh.", "Tunnelling between branches is in the conductivity, and is left out of the shares of the heat and of the medians.", "The grains' walls are taken to scatter every phonon. The values by axis within one grain include tunnelling.", "Wavevectors q are in the reciprocal axes of the conventional cell.", "The remaining notes are on the crystal's structure and ground state.", "The gap in r²SCAN+rVV10 is typically 20 to 30% too narrow, by our tests."], "caution": "Some of these results are doubtful; see the notes after them.", "values": {"conductivity_W_per_m_K": 5.3, "conductivity_by_axis_W_per_m_K": {"a": 5.0, "b": 5.0, "c": 5.8}, "isotopically_pure_conductivity_W_per_m_K": 5.4, "conductivity_in_100_nm_grains_W_per_m_K": 2.9, "conductivity_by_axis_within_one_100_nm_grain_W_per_m_K": {"a": 2.8, "b": 2.8, "c": 3.1}, "frequency_below_which_heat_is_carried_in_100_nm_grains_cm-1": {"50%": 43, "90%": 88}, "percent_of_heat_by_the_lowest_three_branches_in_100_nm_grains": 75, "lattice_thermal_diffusivity_mm2_per_s": 3.5, "isochoric_heat_capacity_MJ_per_m3_K": 1.48, "heat_carriers": {"median_free_path_nm": 78, "median_speed_km_per_s": 1.9, "median_lifetime_ps": 37, "percent_of_heat_capacity_that_carries_half_the_heat": 1.3}, "frequency_below_which_heat_is_carried_cm-1": {"50%": 34, "90%": 76}, "percent_of_heat_by_frequency_cm-1": {"0 to 20": 21, "20 to 30": 19, "30 to 40": 20, "40 to 50": 16, "50 to 60": 7, "60 to 70": 5, "70 to 80": 4, "80 to 90": 3, "90 to 100": 2, "over 100": 3}, "percent_of_heat_by_branch": {"1": 33, "2": 29, "3": 23, "4": 3, "5": 3, "6": 2, "7 to 21": 6}, "modes_that_carry_the_most_heat": [{"branch": 3, "at": "q = (1/11, 0, 0)", "equivalent_wavevectors": 4, "frequency_cm-1": 17, "speed_km_per_s": 3.2, "lifetime_ps": 130, "percent_of_heat": 2.8}, {"branch": 3, "at": "q = (1/11, 0, 1/7)", "equivalent_wavevectors": 8, "frequency_cm-1": 25, "speed_km_per_s": 3.6, "lifetime_ps": 65, "percent_of_heat": 2.7}, {"branch": 1, "at": "q = (1/11, 0, 0)", "equivalent_wavevectors": 4, "frequency_cm-1": 12, "speed_km_per_s": 2.4, "lifetime_ps": 180, "percent_of_heat": 2.2}, {"branch": 1, "at": "q = (1/11, 0, 1/7)", "equivalent_wavevectors": 8, "frequency_cm-1": 11, "speed_km_per_s": 1.7, "lifetime_ps": 230, "percent_of_heat": 2.1}, {"branch": 2, "at": "q = (1/11, 0, 0)", "equivalent_wavevectors": 4, "frequency_cm-1": 13, "speed_km_per_s": 2.3, "lifetime_ps": 180, "percent_of_heat": 2.0}, {"branch": 2, "at": "q = (1/11, 0, 1/7)", "equivalent_wavevectors": 8, "frequency_cm-1": 17, "speed_km_per_s": 2.5, "lifetime_ps": 95, "percent_of_heat": 1.9}, {"branch": 3, "at": "q = (0, 0, 1/7)", "equivalent_wavevectors": 2, "frequency_cm-1": 14, "speed_km_per_s": 3.3, "lifetime_ps": 210, "percent_of_heat": 1.7}, {"branch": 3, "at": "q = (1/11, 1/11, 1/7)", "equivalent_wavevectors": 8, "frequency_cm-1": 34, "speed_km_per_s": 3.6, "lifetime_ps": 38, "percent_of_heat": 1.4}], "heat_capacity_weighted_anharmonic_linewidth_percent_of_frequency": 0.91, "cubic_forces_at_classical_thermal_displacements_percent_of_harmonic": 19, "four_phonon_percent_of_heat_carrying_phonons_scattering": 8, "tunnelling_percent_of_conductivity": 1}, "structure": {"cell": {"a": 5.708, "c": 11.333}, "sites": [["Mg", "2a", 0, 0, 0], ["In", "2c", 0, 0.5, 0.25], ["Ga", "2b", 0, 0, 0.5], ["Se", "8g", 0.2142, 0.2604, 0.629]], "relaxed_in": "r²SCAN+rVV10", "starting_structure": "a calculated one, made by putting other elements into a structure from the Materials Project or the Crystallography Open Database and relaxing it with the learned potential PET-OMat"}, "ground_state": {"method": "r²SCAN+rVV10", "program": "dft", "energy_above_hull_meV_per_atom": 6, "magnetic_order": "none"}, "notes_on_the_results": {"notes": ["The conductivity would be 8% higher without four-phonon scattering, and unchanged in the relaxation-time approximation.", "Our own correction for the longest sound waves, which phono3py's mesh samples poorly, gives 10% of the conductivity.", "By the fitted force constants, the lowest optical mode at Γ is 75 cm⁻¹, moving the atoms mostly perpendicular to c, with 60% of its kinetic energy on Se and 22% on In; and the lowest mode of the waves that double the cell, at q = (1/2, 1/2, 0), is 39 cm⁻¹, with 49% of its kinetic energy on Se and 38% on In. Under 40 cm⁻¹ the fit can be off by tens of cm⁻¹, and can hide a weak instability. A mode can be low because its atoms are heavy, so these shares needn't show which atom is held most loosely.", "A separate calculation of its harmonic spectrum, by frozen waves, found no imaginary mode at its own wavevectors."]}, "run_times": {"this_property": ["Drawing of randomly displaced supercells: 2 s on 4 vCPUs (AMD EPYC).", "r²SCAN+rVV10 single point, 154 runs: from 6 s (35 atoms, 2×2×2 k-mesh) to 17 s (35 atoms, 12 k-points) on 16 vCPUs (AMD EPYC), summing to 29 min.", "r²SCAN+rVV10 single point, 56 runs: from 13 s (21 atoms, 9 k-points) to 25 s (28 atoms, 2×2×2 k-mesh) on 4 vCPUs (AMD EPYC), summing to 17 min.", "r²SCAN DFPT permittivity and Born charges with their ground state (7 atoms, 75 k-points, 7×7×7 k-mesh for the density and further k-points of its own for the field's response): 30 s on 16 vCPUs (AMD EPYC).", "phono3py and FourPhonon, phonon Boltzmann transport with three-phonon scattering and randomly sampled four-phonon processes, after a fit of force constants to given forces (7 atoms, 1,694 three-phonon q-points): 6.0 min on 16 vCPUs (AMD EPYC).", "Together these used 11 vCPU-hours."]}}